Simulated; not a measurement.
{"formula": "Ti4NiInN2", "space_group": "P-6m2", "property": "optical response and colour of a metal", "method": {"name": "r²SCAN", "program": "dft", "known_error": "In our tests on 21 metals, its reflectance near 633 nm missed the measured one by 4 percentage points in the median, but by 19 to 28 in copper, TiN and AuAl₂, and in an earlier test by 38 in VN."}, "notes": ["The spectrum is that of independent particles, without local fields or spin–orbit coupling. The free electrons' damping isn't calculated, but taken as 0.1 eV. The transitions between bands are smeared by 0.1 eV, and their lifetimes, which would smooth peaks and dips, are left out.", "A reflectance is a flat surface's at normal incidence, and the colour is that of its mirror reflection in daylight. They and ε are means over polarisations. The film is free-standing and has that mean ε, and the sunlight is AM1.5G. The sphere is far smaller than the wavelength, and a value for a range is a mean over photon energy.", "These are the figures of the magnetic order that is given, and can change much with that order. The plasma energy and colour can be far off if the moments are false.", "The lowest plasmon is taken as the first energy at which ε₁ rises through zero with an ε₂ under 2, or under 5 if that zero is sharp. The strongest peak of energy loss can lie far higher. Over 8 eV ε₁ often grazes zero, so the plasmon can be many eV wide, and another zero could have counted. Its energy hasn't been tested against measurement."], "caution": "The crystal's structure or ground state is in some doubt; see the notes after the results.", "values": {"unscreened_plasma_energy_of_free_electrons_eV": 2.51, "least_unscreened_plasma_energy_over_polarisations_eV": 1.41, "polarisation_of_plasmon_and_onset": "across c", "lowest_plasmon_eV": 14.56, "interband_onset_eV": null, "reflectance_percent": {"450 nm": 53, "550 nm": 53, "633 nm": 52, "650 nm": 53}, "permittivity_at_633_nm": {"ε1": 4.7, "ε2": 23}, "interband_ε2": {"0.5 eV": 50, "0.75 eV": 38, "1 eV": 34, "1.25 eV": 30, "1.5 eV": 30, "2 eV": 23, "3 eV": 15, "5 eV": 11}, "colour_CIELAB": {"L*": 78, "a*": -1, "b*": 0, "C*": 1}, "sunlight_absorbed_by_an_opaque_piece_percent": 44, "daylight_through_a_10_nm_film_percent": 19, "width_of_hyperbolic_range_eV": 0.0, "absorption_of_a_small_sphere_in_water_um2_per_um3": {"400 to 700 nm": 13, "700 to 1350 nm": 4.4}, "mean_interband_ε2_from_800_to_2500_nm": 35}, "structure": {"cell": {"a": 3.007, "c": 13.317}, "sites": [["Ti", "2g", 0, 0, 0.3192], ["Ti", "2h", "1/3", "2/3", 0.1452], ["Ni", "1a", 0, 0, 0], ["In", "1d", "1/3", "2/3", 0.5], ["N", "2i", "2/3", "1/3", 0.2339]], "relaxed_in": "r²SCAN", "starting_structure": "a calculated one from the Open Quantum Materials Database"}, "ground_state": {"method": "r²SCAN", "program": "dft", "energy_above_hull_meV_per_atom": 98, "magnetic_order": "ferromagnetic", "kind_of_order_is_decided_in_this_method": false}, "notes_on_the_results": {"notes": ["The free electrons' plasma energy is 2.51 eV (2.9 across c and 1.4 along c). The plasmon is given for light polarised across c, where the crystal conducts best. That polarisation's ε₁ first rises through zero at 0.52 eV, but with an ε₂ of 46 that is too damped to count as a plasmon. The lowest zero that is sharp, or has little loss, is the plasmon at 14.56 eV.", "Up to 8 eV, the mean ε₂ of the transitions between bands has a local peak of 13 at 4.5 eV. For light polarised across c, the ε₂ of the transitions between bands is already over 1 at 0.3 eV, the lowest energy that is looked at, so no onset is given. A clear window, in which it stays under 1 just above the plasmon, is looked for only where the plasmon lies under 5 eV.", "At 633 nm, depending on the polarisation, it reflects 55% across c and 47% along c, a contrast of 8 points.", "Between 0.5 and 5 eV, a small sphere of it in water absorbs with its most prominent peak at 4.00 eV, where its cross-section for each volume is 39 μm² per μm³ and ε is −0.24 + 9.6i for the polarisation that absorbs most. By 5 eV that cross-section has risen further, to 50. The sphere's plasmon needs ε₁ near −3.5 and a small ε₂.", "From 2.35 eV to 3.41 eV, ε₁ is negative for one polarisation and positive for another, and that is the widest of several such stretches. But to count as hyperbolic it has to be larger in size than ε₂ in both, and no such range is 0.05 eV wide. Within that stretch it comes nearest at 2.68 eV, where ε is −3.9 + 19i across c and 3.5 + 17i along c.", "The remaining notes are on the crystal's structure and ground state.", "The magnetic order is undecided, since the lowest states are too close to rank with confidence. DFT often gives a metal weak moments that the real one lacks, so this one's may not be real."]}, "run_times": {"this_property": ["r²SCAN single point with independent-particle optics (8 atoms, 1,024 k-points, 105 bands, k·p interpolation between the k-points, spin-polarised): 7.0 min on 4 vCPUs (Intel Xeon)."]}}